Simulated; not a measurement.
{"formula": "Sc3Ir4Ga", "space_group": "R-3m", "property": "optical response and colour of a metal", "method": {"name": "r²SCAN", "program": "dft", "known_error": "In our tests on 21 metals, its reflectance near 633 nm missed the measured one by 4 percentage points in the median, but by 19 to 28 in copper, TiN and AuAl₂, and in an earlier test by 38 in VN."}, "notes": ["The spectrum is that of independent particles, without local fields or spin–orbit coupling. The free electrons' damping isn't calculated, but taken as 0.1 eV. The transitions between bands are smeared by 0.1 eV, and their lifetimes, which would smooth peaks and dips, are left out.", "A reflectance is a flat surface's at normal incidence, and the colour is that of its mirror reflection in daylight. They and ε are means over polarisations. The film is free-standing and has that mean ε, and the sunlight is AM1.5G. The sphere is far smaller than the wavelength, and a value for a range is a mean over photon energy."], "caution": "Some of these results are doubtful; see the notes after them.", "values": {"unscreened_plasma_energy_of_free_electrons_eV": null, "polarisation_of_plasmon_and_onset": "none, as they are those of the mean ε", "lowest_plasmon_eV": null, "interband_onset_eV": null, "reflectance_percent": {"450 nm": 40, "550 nm": 50, "633 nm": 55, "650 nm": 55}, "permittivity_at_633_nm": {"ε1": -2.7, "ε2": 18}, "interband_ε2": {"0.5 eV": 91, "0.75 eV": 92, "1 eV": 70, "1.25 eV": 54, "1.5 eV": 24, "2 eV": 17, "3 eV": 9.5, "5 eV": 16}, "plasmonic_quality_−ε1/ε2_at_633_nm": 0.15, "colour_CIELAB": {"L*": 76, "a*": 1, "b*": 11, "C*": 11}, "sunlight_absorbed_by_an_opaque_piece_percent": 41, "daylight_through_a_10_nm_film_percent": 30, "width_of_hyperbolic_range_eV": 0.0, "absorption_of_a_small_sphere_in_water_um2_per_um3": {"400 to 700 nm": 18, "700 to 1350 nm": 4.4}, "mean_interband_ε2_from_800_to_2500_nm": 66}, "structure": {"cell": {"a": 4.465, "c": 21.935}, "sites": [["Sc", "3a", 0, 0, 0], ["Sc", "6c", 0, 0, 0.2471], ["Ir", "6c", 0, 0, 0.1252], ["Ir", "6c", 0, 0, 0.376], ["Ga", "3b", 0, 0, 0.5]], "relaxed_in": "r²SCAN", "starting_structure": "a guess, made by putting other elements into another crystal's structure, and relaxing or resizing it with learned potentials"}, "ground_state": {"method": "r²SCAN", "program": "dft", "energy_above_hull_meV_per_atom": 15, "magnetic_order": "none"}, "notes_on_the_results": {"notes": ["In this method it is a semimetal, whose few free carriers depend on how the Fermi level is smeared. Their plasma energy comes out about 0.8 eV (0.9 across c and 0.8 along c), which is too rough to count as a value, and the plasmon gets none either.", "Up to 8 eV, the mean ε₂ of the transitions between bands has local peaks of 92 at 0.6 eV and 18 at 4.5 eV. It is already over 1 at 0.3 eV, the lowest energy that is looked at, so no onset is given.", "At 633 nm, depending on the polarisation, it reflects 55% across c and 53% along c, a contrast of 2 points.", "Between 0.5 and 5 eV, a small sphere of it in water absorbs with its most prominent peak at 2.88 eV, where its cross-section for each volume is 22 μm² per μm³ and ε is 2.0 + 9.5i for the polarisation that absorbs most. By 5 eV that cross-section has risen further, to 33. The sphere's plasmon needs ε₁ near −3.5 and a small ε₂.", "From 2.44 eV to 2.54 eV, ε₁ is negative for one polarisation and positive for another. But to count as hyperbolic it has to be larger in size than ε₂ in both, and no such range is 0.05 eV wide. Within that stretch it comes nearest at 2.48 eV, where ε is 0.38 + 12i across c and −0.41 + 12i along c.", "The remaining notes are on the crystal's structure and ground state.", "The ground state's bands, in r²SCAN, touch or overlap only slightly, and that functional can close a real gap."]}, "run_times": {"this_property": ["r²SCAN single point with independent-particle optics (8 atoms, 500 k-points, 131 bands, k·p interpolation between the k-points): 84 s on 4 vCPUs (Intel Xeon)."]}}